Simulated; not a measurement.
{"material": "amorphous SiO₂/largely crystalline HfO₂ with an oxide layer of 75% Ga and 25% Nb", "family": "dipole layers between amorphous silica and largely crystalline hafnia", "design": {"dopant": "Nb", "codopant": "Ga", "share": 75}, "added_cations_1e14_per_cm2": {"Ga": 5.44, "Nb": 1.81}, "method": "Learned potentials made this structure. NEP89 quenched the two films, and PET-MAD relaxed them, and then, with every mass set to 25 u, melted the middle of the stack at 5000 K, held it at 3200 K for 4.5 ps, cooled it to 1400 K in 9 ps and then to 100 K, and relaxed it. r²SCAN at 500 eV (PAW, Γ point, dipole correction) then relaxed it for up to 12 steps, towards 0.12 eV/Å. Atoms tagged 0 stayed where the potentials put them, and those tagged 2 moved as one body. The undoped stacks' and crystalline oxides' values were calculated beforehand in the DFT code, with the same PAW files. A threshold shift is the vacuum step of a blank, which is the same stack with a layer of HfO₂, less this stack's.", "check_against_measurements": "This method missed its check: for six elements, differences between mean shifts were 0.32 V off, where 0.25 was allowed and predicting no change gives 0.44. That supports a large change's direction, and not its size. The other quantities are unchecked. No measured shift was compared for Ga. No measured shift was compared for Nb.", "limits": "There is no silicon channel, gate metal or fixed charge, and the layer was put at the interface by hand. The potentials have no explicit long-range electrostatics. PET-MAD's energies favour large dipoles more than r²SCAN's do, so it probably exaggerates differences between layers. The slab's free faces can set its gap. The melt's height is fixed by an assumed volume for each oxide, which the added thickness mostly repeats.", "note": "This is one small glass. Its step scatters from glass to glass by 0.6 to 1.2 V, depending on the layer, so only the mean of many is a prediction. A state's shares are as the DFT code divides it among the atoms, and another division would give other shares.", "zero_of_the_shifts": "The blank only adds HfO₂ to HfO₂, which should shift nothing, yet its vacuum step lies 0.26 ± 0.05 V from that of the stack with no layer, for an unknown cause. So the zero of these shifts is unsure by about that much, and those from the blank were mostly more negative than the measured ones.", "threshold_shift_of_all_cells_V": {"mean": 0.107, "standard_error": 0.062, "cells": 126, "mean_from_the_stack_with_no_layer": 0.369}, "r2SCAN": {"vacuum_step_hafnia_less_silica_eV": -2.087, "slab_gap_eV": 3.61, "highest_filled_state_shares": {"Si": 0.03, "O": 0.95, "Hf": 0.0, "Ga": 0.02, "Nb": 0.0}, "lowest_empty_state_shares": {"Si": 0.0, "O": 0.32, "Hf": 0.06, "Ga": 0.03, "Nb": 0.59}, "threshold_shift_V": -0.005, "largest_force_left_eV_per_angstrom": 0.064, "dopants": {"Ga": {"effective_coordination_number": 3.8, "oxygen_bond_angstrom": 1.84, "share_of_its_oxygens_on_Si": 0.45, "share_of_its_oxygens_on_Hf": 0.45}, "Nb": {"effective_coordination_number": 5.05, "oxygen_bond_angstrom": 1.939, "share_of_its_oxygens_on_Si": 0.18, "share_of_its_oxygens_on_Hf": 0.73}}, "Si_O_Si_bridges": 43, "oxygens_on_one_Si": 10, "O_O_bonds": 0}, "structure_from_the_learned_potentials": {"cell_angstrom": [10.5, 10.5, 29.0], "elements": "Si O Si Si Si O O O O Si O O Si O O O O O Si O O Si O O Si Si O Si O Si O O O O Si O O Si O Si O O O Si Si O Si Si Si O Si O O O Si O O O O O O O O Si O O O O O Si O O O Hf Hf Hf Hf Hf Hf O Hf O Hf O O O O O Hf Hf O O O O Hf O O O Hf O O O O O Hf O O O O Hf Hf Hf Hf O O O O O O O O Hf O Hf O O O Hf O O O O Hf O O O O Hf O Hf O O Hf O O O O Ga Ga O O O Nb Ga O Nb O O O O Ga O O Ga Ga O", "tags": "1111011000111011111000110010011000100100011110010011110001100100001101111212212111112121222112222111121212112122121122111121122111221122222212221111111111111111111111", "positions_angstrom": [[9.039, 8.625, 11.956], [9.462, 10.177, 11.817], [7.09, 5.049, 13.807], [2.308, 7.328, 9.557], [8.864, 7.868, 6.408], [10.085, 2.196, 11.86], [1.714, 6.146, 10.513], [5.533, 2.681, 6.745], [7.373, 4.471, 6.105], [2.384, 2.802, 8.961], [2.88, 10.041, 12.663], [9.313, 4.103, 10.378], [5.023, 4.73, 11.778], [10.433, 10.126, 8.636], [4.467, 9.972, 10.458], [8.749, 1.252, 9.824], [9.091, 7.976, 10.45], [3.278, 1.723, 9.761], [7.888, 7.477, 9.455], [9.747, 3.645, 5.456], [7.304, 3.575, 8.549], [9.928, 2.061, 5.836], [6.183, 5.704, 12.508], [0.957, 9.728, 14.835], [4.35, 5.27, 8.865], [6.373, 3.944, 7.255], [2.389, 8.563, 10.582], [0.784, 9.171, 7.624], [3.167, 4.187, 8.746], [2.001, 5.609, 12.031], [0.924, 4.378, 12.125], [6.188, 0.344, 5.726], [8.029, 0.079, 7.572], [1.421, 7.861, 8.309], [0.132, 3.469, 11.039], [2.064, 2.247, 7.497], [4.922, 0.519, 8.079], [6.001, 1.794, 11.969], [10.311, 8.581, 6.487], [8.949, 4.845, 6.238], [3.718, 6.763, 8.944], [3.842, 0.008, 15.09], [7.583, 8.458, 12.62], [8.497, 4.552, 9.084], [4.616, 0.821, 9.627], [1.906, 10.106, 6.94], [2.13, 1.106, 6.364], [8.945, 1.123, 11.428], [5.07, 1.144, 6.579], [5.334, 5.141, 7.596], [3.572, 9.142, 11.507], [4.47, 7.989, 12.19], [5.804, 1.613, 10.368], [7.778, 5.88, 9.569], [7.746, 10.481, 5.966], [3.649, 1.097, 5.78], [9.071, 6.394, 5.733], [5.195, 4.972, 10.208], [5.071, 0.896, 12.932], [9.815, 1.931, 7.465], [0.899, 1.515, 5.365], [10.237, 7.213, 15.612], [9.45, 4.824, 7.795], [9.256, 0.728, 8.404], [8.181, 7.773, 7.893], [7.981, 8.925, 5.526], [3.502, 5.0, 12.182], [7.56, 1.437, 12.202], [8.751, 1.072, 5.249], [3.604, 0.657, 13.632], [6.484, 8.002, 10.012], [1.064, 3.034, 9.815], [0.089, 6.712, 18.209], [7.015, 9.145, 23.322], [9.11, 8.044, 17.481], [8.765, 6.561, 22.223], [5.262, 1.31, 22.221], [3.691, 5.141, 19.635], [5.263, 6.559, 22.224], [2.746, 2.037, 13.647], [7.013, 5.02, 19.651], [7.15, 8.35, 18.174], [8.529, 2.19, 18.321], [10.213, 1.384, 14.298], [1.762, 10.44, 23.692], [8.713, 3.833, 19.484], [0.018, 5.153, 21.744], [5.248, 8.041, 16.324], [0.014, 9.148, 23.323], [1.763, 6.56, 22.228], [0.01, 10.402, 21.739], [1.824, 1.115, 19.982], [1.818, 6.118, 20.036], [3.512, 10.397, 21.737], [0.014, 3.896, 23.325], [7.015, 2.422, 21.933], [1.761, 2.746, 23.748], [5.286, 6.382, 20.145], [10.301, 0.357, 16.125], [9.052, 9.023, 19.407], [3.496, 3.587, 18.309], [8.765, 7.997, 23.75], [8.826, 9.571, 16.295], [5.263, 10.438, 23.693], [7.199, 9.949, 19.621], [0.015, 7.678, 21.933], [6.897, 0.943, 18.3], [3.544, 9.021, 17.89], [8.762, 10.439, 23.697], [3.56, 10.224, 19.6], [8.765, 1.31, 22.222], [3.514, 9.146, 23.321], [0.148, 10.222, 19.592], [1.763, 8.0, 23.751], [5.156, 1.08, 20.165], [5.367, 3.805, 19.972], [7.016, 10.396, 21.737], [3.513, 7.672, 21.936], [5.3, 9.062, 19.648], [8.616, 6.29, 20.106], [1.836, 8.981, 19.802], [5.201, 2.326, 18.595], [0.013, 2.43, 21.93], [1.882, 2.267, 18.148], [10.407, 1.166, 18.149], [7.014, 7.672, 21.934], [8.76, 5.188, 23.694], [1.877, 7.685, 18.179], [8.762, 0.98, 20.083], [7.67, 3.526, 13.78], [5.264, 2.746, 23.747], [3.51, 5.145, 21.741], [10.369, 5.258, 19.601], [10.491, 3.966, 14.826], [7.011, 5.146, 21.739], [3.513, 2.423, 21.934], [5.262, 5.187, 23.697], [3.512, 3.894, 23.324], [8.765, 2.747, 23.75], [1.761, 1.312, 22.219], [3.657, 1.088, 18.088], [5.264, 7.997, 23.748], [7.014, 3.894, 23.322], [1.763, 5.189, 23.704], [1.863, 6.642, 13.266], [5.523, 3.305, 12.276], [1.484, 1.868, 16.263], [3.682, 8.97, 15.949], [6.887, 4.935, 16.609], [8.842, 2.041, 16.345], [2.293, 7.754, 15.969], [6.214, 5.942, 17.978], [5.297, 7.705, 18.121], [1.244, 2.482, 14.518], [10.191, 8.045, 12.935], [0.925, 7.968, 14.377], [3.597, 6.514, 18.171], [8.609, 5.542, 16.804], [6.789, 3.441, 17.765], [0.475, 9.226, 17.65], [9.011, 2.721, 14.616], [8.373, 5.991, 13.948], [6.045, 5.066, 15.054], [9.579, 5.524, 15.229], [6.188, 7.73, 11.785], [0.795, 3.793, 18.701]]}, "structure_after_r2SCAN": {"cell_angstrom": [10.5, 10.5, 29.0], "elements": "Si O Si Si Si O O O O Si O O Si O O O O O Si O O Si O O Si Si O Si O Si O O O O Si O O Si O Si O O O Si Si O Si Si Si O Si O O O Si O O O O O O O O Si O O O O O Si O O O Hf Hf Hf Hf Hf Hf O Hf O Hf O O O O O Hf Hf O O O O Hf O O O Hf O O O O O Hf O O O O Hf Hf Hf Hf O O O O O O O O Hf O Hf O O O Hf O O O O Hf O O O O Hf O Hf O O Hf O O O O Ga Ga O O O Nb Ga O Nb O O O O Ga O O Ga Ga O", "tags": "1111011000111011111000110010011000100100011110010011110001100100001101111212212111112121222112222111121212112122121122111121122111221122222212221111111111111111111111", "positions_angstrom": [[9.024, 8.637, 11.954], [9.417, 10.194, 11.832], [7.057, 5.099, 13.832], [2.311, 7.33, 9.55], [8.864, 7.868, 6.408], [10.091, 2.204, 11.865], [1.701, 6.15, 10.501], [5.533, 2.681, 6.745], [7.373, 4.471, 6.105], [2.384, 2.802, 8.961], [2.876, 10.044, 12.662], [9.314, 4.106, 10.38], [5.023, 4.751, 11.765], [10.433, 10.126, 8.636], [4.474, 9.984, 10.463], [8.75, 1.259, 9.825], [9.084, 7.992, 10.449], [3.274, 1.723, 9.765], [7.886, 7.48, 9.452], [9.747, 3.645, 5.456], [7.304, 3.575, 8.549], [9.928, 2.061, 5.836], [6.175, 5.72, 12.502], [0.943, 9.758, 14.825], [4.35, 5.27, 8.865], [6.373, 3.944, 7.255], [2.404, 8.556, 10.587], [0.784, 9.171, 7.624], [3.167, 4.187, 8.746], [1.997, 5.616, 12.015], [0.918, 4.39, 12.134], [6.188, 0.344, 5.726], [8.029, 0.079, 7.572], [1.421, 7.861, 8.309], [0.132, 3.475, 11.041], [2.064, 2.247, 7.497], [4.922, 0.519, 8.079], [5.991, 1.825, 11.955], [10.311, 8.581, 6.487], [8.949, 4.845, 6.238], [3.718, 6.763, 8.944], [3.867, 0.062, 15.071], [7.583, 8.441, 12.638], [8.495, 4.556, 9.082], [4.617, 0.83, 9.622], [1.906, 10.106, 6.94], [2.13, 1.106, 6.364], [8.935, 1.147, 11.431], [5.07, 1.144, 6.579], [5.334, 5.141, 7.596], [3.584, 9.149, 11.505], [4.484, 8.012, 12.204], [5.802, 1.632, 10.358], [7.783, 5.884, 9.579], [7.746, 10.481, 5.966], [3.649, 1.097, 5.78], [9.071, 6.394, 5.733], [5.207, 4.985, 10.201], [5.041, 0.94, 12.909], [9.815, 1.931, 7.465], [0.899, 1.515, 5.365], [10.338, 7.185, 15.59], [9.45, 4.824, 7.795], [9.256, 0.728, 8.404], [8.181, 7.773, 7.893], [7.981, 8.925, 5.526], [3.497, 5.008, 12.157], [7.558, 1.511, 12.208], [8.751, 1.072, 5.249], [3.579, 0.691, 13.612], [6.482, 8.006, 10.013], [1.069, 3.037, 9.824], [0.118, 6.702, 18.226], [7.018, 9.099, 23.349], [9.069, 7.969, 17.472], [8.768, 6.515, 22.25], [5.265, 1.264, 22.247], [3.69, 5.163, 19.663], [5.266, 6.513, 22.251], [2.681, 2.042, 13.65], [7.008, 5.038, 19.669], [7.133, 8.314, 18.21], [8.54, 2.18, 18.362], [10.137, 1.386, 14.318], [1.765, 10.394, 23.718], [8.692, 3.84, 19.492], [0.021, 5.107, 21.77], [5.272, 8.065, 16.324], [0.017, 9.102, 23.349], [1.766, 6.514, 22.254], [0.013, 10.356, 21.765], [1.81, 1.099, 19.998], [1.811, 6.013, 20.101], [3.514, 10.351, 21.763], [0.017, 3.85, 23.351], [7.018, 2.376, 21.959], [1.764, 2.7, 23.775], [5.291, 6.379, 20.189], [10.241, 0.31, 16.141], [9.044, 9.002, 19.402], [3.449, 3.595, 18.396], [8.768, 7.951, 23.776], [8.792, 9.489, 16.281], [5.266, 10.392, 23.72], [7.196, 9.932, 19.642], [0.018, 7.632, 21.959], [6.895, 0.949, 18.345], [3.562, 9.074, 17.862], [8.764, 10.393, 23.724], [3.549, 10.241, 19.604], [8.768, 1.264, 22.249], [3.517, 9.1, 23.348], [0.145, 10.176, 19.602], [1.766, 7.954, 23.778], [5.142, 1.081, 20.182], [5.39, 3.801, 19.989], [7.018, 10.35, 21.764], [3.516, 7.626, 21.962], [5.28, 9.066, 19.654], [8.626, 6.282, 20.121], [1.843, 8.957, 19.756], [5.2, 2.346, 18.617], [0.016, 2.384, 21.956], [1.849, 2.264, 18.154], [10.392, 1.127, 18.172], [7.018, 7.626, 21.96], [8.764, 5.142, 23.721], [1.861, 7.736, 18.049], [8.762, 0.949, 20.113], [7.528, 3.539, 13.979], [5.267, 2.7, 23.774], [3.513, 5.099, 21.768], [10.388, 5.247, 19.62], [10.408, 3.956, 14.892], [7.014, 5.1, 21.766], [3.516, 2.377, 21.96], [5.264, 5.141, 23.723], [3.515, 3.848, 23.351], [8.768, 2.701, 23.777], [1.764, 1.266, 22.246], [3.652, 1.114, 18.102], [5.267, 7.951, 23.774], [7.017, 3.848, 23.349], [1.766, 5.143, 23.73], [1.88, 6.661, 13.241], [5.521, 3.333, 12.271], [1.451, 1.854, 16.274], [3.738, 9.029, 15.926], [6.828, 5.009, 16.62], [8.806, 1.97, 16.391], [2.343, 7.822, 15.933], [6.103, 5.919, 18.015], [5.271, 7.733, 18.121], [1.173, 2.457, 14.535], [10.197, 8.063, 12.92], [0.949, 8.003, 14.328], [3.568, 6.564, 18.217], [8.503, 5.814, 16.762], [6.799, 3.47, 17.733], [0.454, 9.234, 17.621], [8.933, 2.716, 14.685], [8.406, 5.957, 13.862], [6.018, 5.284, 15.062], [9.555, 5.568, 15.208], [6.195, 7.721, 11.783], [0.696, 3.767, 18.634]]}, "run_times": ["melt and quench of 2 cells with the learned potential PET-MAD, 64 runs (166 atoms): 2,062 to 4,913 s each on 4 vCPUs (AMD EPYC, Intel Xeon).", "r²SCAN relaxation, 128 runs (166 atoms): 105 to 1,262 s each on 16 vCPUs (AMD EPYC, Intel Xeon).", "HSE06 single point, 4 runs (166 atoms): 441 to 734 s each on 16 vCPUs (AMD EPYC)."]}